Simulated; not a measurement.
{"formula": "HoCoIn5", "space_group": "P4/mmm", "property": "relaxed structure and formation energy", "method": {"name": "r²SCAN", "program": "our DFT code", "known_error": "On compounds of trivalent lanthanides with 4f in the core in our tests, it missed measured volumes by 1.5% and five formation enthalpies by 0.1 eV per atom on average. Its competing phases and elements may have used one too. Put on one zero, their energies agreed within 0.13 meV per atom in nine of ten, but about one magnetic run in fifty ended in another state."}, "notes": ["A learned potential took the relaxation's first steps, and DFT finished it. No distortion of lower symmetry was looked for, except any that an order of spins or orbitals brings, so the crystal may be unstable against one.", "The hull is built from a list of measured and predicted phases of these elements, in the same method. Most of those were relaxed by a learned potential and then loosely by DFT, which in a few left the potential's cell as it was.", "The states at the Fermi level are averaged over about 0.1 eV.", "A label such as In1 counts that element's sites, in the structure's order.", "Our list of phases has no other structure of this formula, so none was compared.", "Ho is calculated as trivalent, with its 4f electrons held in the core, so their moment and levels are left out. Its PAW file is pslibrary's, regenerated with an added f projector that was set by agreement with VASP.", "Holding 4f in the core leaves false steps in formation energy from one lanthanide to the next. The energy above the hull mostly cancels these steps. r²SCAN puts the magnetic metals Cr, Fe and Co too low in energy beside many of their compounds, so one that has been made can seem unstable, most of all where that element is among its competing phases. In our tests, the formation energies of CoSb, Co₂P, Zr₂Co, HfCo₂, FeGe, FeSi and Cr₃Si lay about 0.1 to 0.2 eV per atom above measured ones, but those of Pt's alloys with Cr or Fe (CrPt₃, FePt, FePt₃ and Fe₃Pt) lay about as far below. A frozen 4f shell overstates the lanthanides' contraction. In our r²SCAN tests against measured cells, insulators' volumes were typically 2% too large with Pr or Nd and 1 to 2% too small with Dy to Tm, against 0.5% too large with Y, La or Lu."], "values": {"formation_energy_eV_per_atom": -0.301, "energy_above_hull_meV_per_atom": 0, "band_gap_eV": 0.0, "states_at_fermi_level_per_eV_per_atom": 0.31, "unenhanced_sommerfeld_coefficient_mJ_per_K2_per_mol_of_atoms": 0.73, "density_g_per_cm3": 8.69, "volume_Å3_per_atom": 21.78, "magnetic_order_without_4f_moments": "none", "dimensions_of_bonding": 3, "is_polar": false, "nearest_neighbours_Å": {"Co–In": 2.68, "Ho–In": 3.21}, "neighbours": {"Ho": "12 In at 3.21 Å [cuboctahedron]", "Co": "8 In at 2.68 Å [cube]", "In1": "4 Ho at 3.21 Å and 8 In at 3.21 Å [cuboctahedron]", "In2": "2 Co at 2.68 Å, 7 In (1 at 2.87 and 6 at 3.21 Å) and 2 Ho at 3.21 Å"}, "shortest_distances_of_other_pairs_Å": {"Ho–Co": 3.71}, "lowest_mixture_of_other_formulas": [{"formula": "Ho2CoIn8", "space_group": "P4/mmm", "share_of_atoms": 0.786, "formation_energy_eV_per_atom": -0.381, "structure_is_from": "the Materials Project"}, {"formula": "CoIn3", "space_group": "P4_2/mnm", "share_of_atoms": 0.191, "formation_energy_eV_per_atom": -0.011, "structure_is_from": "the Materials Project"}, {"formula": "Co", "share_of_atoms": 0.024}], "energy_above_that_mixture_meV_per_atom": 0}, "measured": ["Measured at an unlisted temperature: a = 4.547 Å and c = 7.411 Å (Izvestiya Akademii Nauk SSSR, Metally, page 209, 1989; COD 1524639). The relaxed volume is 0.5% smaller. In the measured cell, the relaxed fractional coordinates put every atom within 0.02 Å of its measured place.", "Measured: volume 21.89 Å³/atom (diffraction)."], "structure": {"cell": {"a": 4.533, "c": 7.42}, "sites": [["Ho", "1a", 0, 0, 0], ["Co", "1b", 0, 0, 0.5], ["In", "1c", 0.5, 0.5, 0], ["In", "4i", 0, 0.5, 0.3067]], "relaxed_in": "r²SCAN", "before_relaxation": {"source": "a measured one from the Crystallography Open Database", "space_group": "P4/mmm", "cell": {"a": 4.547, "c": 7.411}, "sites": [["Ho", "1a", 0, 0, 0], ["Co", "1b", 0, 0, 0.5], ["In", "1c", 0.5, 0.5, 0], ["In", "4i", 0, 0.5, 0.3051]]}}, "notes_on_the_results": {"notes": ["The formation energy is relative to hcp Ho (taken without spin, though weak 5d moments would lower it by about 20 meV per atom), ferromagnetic fcc Co (lower in r²SCAN than its usual form) and tetragonal In.", "The relaxed crystal is itself among the listed phases, one from the Materials Project, and the Materials Project or the COD lists a sample in its space group.", "No lower state came from starting with parallel or opposed spins."]}, "run_times": {"relaxation_and_ground_state": ["Our DFT code, r²SCAN single point, 10 runs: from 6 s (7 atoms, 216 k-points, light settings) to 38 s (14 atoms, 108 k-points, spin-polarised, light settings) on 4 vCPUs (AMD EPYC), summing to 3.4 min.", "Our DFT code, r²SCAN relaxation (7 atoms, 256 k-points, 5 steps): 20 s on 4 vCPUs (AMD EPYC).", "Our DFT code, r²SCAN single point with band energies (7 atoms, 294 k-points, bands at 157 k-points): 21 s on 4 vCPUs (AMD EPYC).", "Together these used 16 vCPU-minutes."]}}